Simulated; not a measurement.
{"formula": "Ni2PtAu", "space_group": "P4/mmm", "property": "electric field gradients and quadrupole couplings", "method": {"name": "r²SCAN", "program": "our DFT code", "known_error": "These runs use our DFT code's usual PAW data, as the ground state did."}, "notes": ["The gradients are for atoms at rest. Vzz is the tensor's principal value of largest size. A coupling is the size of eQVzz/h, for the isotope's tabulated quadrupole moment Q (Stone, IAEA, INDC(NDS)-0833, 2021).", "Spin–orbit coupling is left out, which can move the gradients at and beside Pt and Au. In our tests it moved some heavy elements' by next to nothing, and Bi's in Bi₂Se₃ by over half.", "We haven't compared a gradient at Pt with measurement, so the known error doesn't cover it.", "The gradients are those of the magnetic state, whose order, uneven filling of the orbitals or slight distortion can give a site a gradient or an asymmetry that the structure's symmetry forbids. Where it makes a site's atoms differ, the largest is given. An NQR line leaves out the hyperfine field of that order, which would split it.", "The remaining notes are on the crystal's structure and ground state.", "r²SCAN can give a metal moments that are too large, or that the real one lacks, and can choose the wrong order."], "caution": "Some of these results are doubtful; see the notes after them.", "structure": {"cell": {"a": 2.753, "c": 7.161}, "sites": [["Ni", "2g", 0, 0, 0.2396], ["Pt", "1c", 0.5, 0.5, 0], ["Au", "1d", 0.5, 0.5, 0.5]], "relaxed_in": "r²SCAN", "starting_structure": "a calculated one from the Alexandria database"}, "values": {"sites": {"Ni": {"Vzz_1e21_V_per_m2": 1.99, "asymmetry": 0.0, "isotope": "61Ni", "quadrupole_coupling_size_MHz": 7.81, "highest_NQR_line_MHz": 3.91}, "Pt": {"Vzz_1e21_V_per_m2": 3.43, "asymmetry": 0.0}, "Au": {"Vzz_1e21_V_per_m2": 6.4, "asymmetry": 0.0, "Vzz_axis": "along c", "isotope": "197Au", "quadrupole_coupling_size_MHz": 84.7, "highest_NQR_line_MHz": 42.4}}}, "ground_state": {"method": "r²SCAN", "program": "our DFT code", "energy_above_hull_meV_per_atom": 74, "magnetic_order": "ferromagnetic", "kind_of_order_is_decided_in_this_method": false}, "notes_on_the_results": {"notes": ["By Löwdin's projections in our DFT code, Au's d orbitals hold 9.70 electrons, and dxy + dx²−y² − (dxz + dyz)/2 − dz² is 0.00, with z along the axis of Vzz. These counts move charge from anions to cations, so they compare only between sites with like neighbours, and to about 0.03 electron. A positive imbalance makes Vzz more positive, but uneven p orbitals, which aren't counted, often outweigh it.", "The gradient at Pt is what is left of large parts that cancel.", "The gradient at Au is less sure than the known error says. Those of linear gold(I) were 11 to 38% too small, and those of square-planar gold(III) up to 1.9 mm/s off, most of all where the measured one is near zero.", "The gradient at Ni is less sure than the known error says. In our repeats of gradients over 0.3 × 10²¹ V/m² that passed our other checks, our DFT code's and VASP's sizes differed by over a quarter at 17 of 48 sites of Ni, against 4% of the sites of most other elements.", "At Ni and Pt, a coarser mesh of k-points may change the gradient by up to a quarter, or by 0.04 × 10²¹ V/m² where it is small.", "The remaining notes are on the crystal's structure and ground state.", "The magnetic order is undecided, since the lowest states are too close to rank with confidence."]}, "run_times": {"this_property": ["Our DFT code, r²SCAN single point with electric field gradients (4 atoms, 17,600 k-points, spin-polarised): 91 s on 16 vCPUs (Intel Xeon).", "Our DFT code, r²SCAN single point with electric field gradients on a coarser k-mesh as a check (4 atoms, 7,056 k-points, spin-polarised): 94 s on 4 vCPUs (Intel Xeon).", "Our DFT code, r²SCAN single point (4 atoms, 3,888 k-points, spin-polarised): 2.2 min on 4 vCPUs (Intel Xeon).", "Together these used 39 vCPU-minutes."]}}